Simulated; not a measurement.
{"formula": "Bi3GaS6", "space_group": "Cmc2_1", "property": "point defect", "of": {"defect": "interstitial Bi"}, "method": {"name": "r²SCAN+rVV10 supercell at one k-point, searched from several starting structures in PBEsol, corrected for its size, and set against HSE06's band edges", "program": "VASP 6.6.1, with our DFT code for the band edges and the permittivity, and pydefect 0.10.1 for the correction"}, "notes": ["Charges from +3 to +1 were calculated, in a supercell of 60 atoms whose images lie 10.9 Å apart. There, at one mean-value k-point, away from Γ, VASP relaxed twelve defect structures with PBEsol, and then, with r²SCAN+rVV10, the best at each charge that the defect held. A relaxation stops, often at its first step in the second functional, once it is predicted to gain under 4 meV more in the first or 8 meV in the second, and that gain is counted. One that runs out of steps may have up to 50 meV left. The size correction (after Kumagai and Oba) uses a static permittivity of 40 to 90 by axis.", "Only its likeliest places were calculated, so a lower one may have been missed. Only the nearest neighbours are listed, so longer bonds may be left out.", "The remaining notes are on the crystal's structure and ground state.", "Without spin–orbit coupling, the gap in r²SCAN+rVV10 of a compound of Pb, Bi or Po can be far wider than the real one, as it is in PbTe and Bi₂Te₃.", "With spin–orbit coupling a gap in r²SCAN+rVV10 is usually too narrow, so it needn't be nearer the real one than the gap without."], "caution": "Some of these results are doubtful; see the notes after them.", "structure": {"cell": {"a": 10.984, "b": 13.597, "c": 6.538}, "sites": [["Bi", "4a", 0, 0.1019, 0], ["Bi", "8b", 0.1861, 0.3959, 0.0706], ["Ga", "4a", 0, 0.3022, 0.6146], ["S", "4a", 0, 0.2798, 0.2744], ["S", "4a", 0, 0.4553, 0.7572], ["S", "8b", 0.1608, 0.028, 0.2877], ["S", "8b", 0.1639, 0.2353, 0.7826]], "relaxed_in": "r²SCAN+rVV10", "starting_structure": "a calculated one from the Alexandria database"}, "values": {"host_band_gap_eV": 2.14, "stable_charges": null, "transition_levels": [{"charges": "+3/+1", "above_valence_band_eV": 1.46, "below_conduction_band_eV": 0.68}], "formation_energy_with_fermi_level_at_valence_band_top_eV": {"+3": -2.29, "+2": -0.33, "+1": 0.63}, "formation_energy_with_fermi_level_in_mid_gap_eV": 0.92, "growth_for_these_energies": {"favours_the_defect": "most", "chemical_potentials_from_elements_at_0_K_eV": {"Bi": -0.56}, "in_equilibrium_with": ["the phases into which the crystal would decompose, in its place", "solid Bi₂S₃ from the Materials Project", "solid Ga₂S₃ from the Materials Project", "solid BiGa₂S₄ from the Materials Project"]}, "opposite_growth": {"chemical_potentials_from_elements_at_0_K_eV": {"Bi": -1.13}, "in_equilibrium_with": ["the phases into which the crystal would decompose, in its place", "elemental S", "solid Bi₂S₃ from the Materials Project"], "adds_to_formation_energy_eV": 0.57}}, "ground_state": {"method": "r²SCAN+rVV10", "program": "our DFT code", "energy_above_hull_meV_per_atom": 34, "magnetic_order": "none"}, "notes_on_the_results": {"notes": ["Aligned by the mean electrostatic potential, HSE06's valence-band top lies 0.29 eV below r²SCAN+rVV10's, and its conduction-band bottom 0.14 eV above r²SCAN+rVV10's, whose gap is 1.71 eV with the supercell's settings. These values leave out spin–orbit coupling, which narrows the ground state's gap by 0.51 eV. Unless it is said below, a deep level stays put while those edges move, so its depth changes by that edge's shift.", "The level (+3/+1) takes more than one electron at once (negative U), and there the charge +2 lies 0.51 eV higher.", "At a charge of +3, it has 3 S at 2.55 to 2.64 Å and 1 Ga at 3.03 Å. At a charge of +1, it has 4 S at 2.62 to 3.16 Å and 1 Bi at 3.06 Å, and one Bi atom has moved 1.5 Å away from it.", "These energies put the crystal 34 meV per atom above its competing phases of other formulas, so it is taken as level with them, which narrows the chemical potentials' range or fixes them. From its element at 0 K, whatever else that would form, it costs 0.57 eV less.", "No run was made at a negative charge, since the search stops where PBEsol shows no level of the defect's own for more electrons, so such a state isn't ruled out. The search stops at a charge of +3, though the defect has more electrons to lose. So a level may be missing, and the formation energy too high where the Fermi level is low.", "A separate search, for the crystal's doping limits, found this defect lower, with a formation energy at the valence-band top of −3.52 eV at a charge of +5. So which charges are stable isn't settled, nor is any level or energy that this undercuts. No charge more negative than +1 was calculated. The defect may rearrange again to take more carriers, so which of those are stable isn't known.", "These numbers aren't settled, and are only for information. The charges that came out stable are +3, +1 and 0. With the Fermi level at the valence-band top, the formation energy came out at 2.77 eV at a charge of 0. Counted from the valence-band top, the runs put the level (+1/0) at 2.14 eV.", "With the Fermi level less than 0.77 eV above the valence-band top its energy is below zero, so it would form until it had pushed the Fermi level back."], "on_the_method": {"known_error": "This sort of defect wasn't checked systematically, but donors' levels deeper than 0.1 eV were 0.4 eV from measured ones on average, and anion vacancies' 0.6 eV; formation energies were 0.5 eV off for Schottky and Frenkel pairs, nearly all in halides, and a like calculation of neutral oxygen vacancies was 0.8 eV off."}}, "run_times": {"this_property": ["Our DFT code, r²SCAN single point, 2 runs (20 atoms): 16 s (24 k-points) and 53 s (90 k-points) on 4 vCPUs (AMD EPYC).", "Our DFT code, r²SCAN single point with band energies, 2 runs (20 atoms, 24 k-points): 20 s (bands at 36 k-points) and 21 s (bands at 50 k-points) on 16 vCPUs (AMD EPYC).", "Our DFT code, r²SCAN single point with band energies (20 atoms, 24 k-points, bands at 7 k-points): 23 s on 4 vCPUs (AMD EPYC).", "Our DFT code, HSE06 single point with band energies (20 atoms, 36 k-points, bands at 6 k-points): 2.6 min on 32 vCPUs (Intel Xeon).", "Our DFT code, r²SCAN single point with band energies (20 atoms, 54 k-points, bands at 4 k-points): 37 s on 4 vCPUs (Intel Xeon).", "Our DFT code, r²SCAN DFPT Γ-point phonons, permittivity and Born charges with their ground state (20 atoms, 36 k-points, further k-points of its own for the field's response): 2.5 min on 16 vCPUs (Intel Xeon).", "Our DFT code, r²SCAN DFPT Γ-point phonons with their ground state (20 atoms, 120 k-points): 8.0 min on 16 vCPUs (Intel Xeon).", "pydefect, finite-size charge corrections, 15 runs: 2 to 3 s each on 4 vCPUs, summing to 33 s.", "Its runs, timed or not, include those on the perfect crystal, and any on an element, but not those behind its hull of competing phases."]}}